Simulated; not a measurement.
{"formula": "YOF", "space_group": "R-3m", "property": "a dopant's or impurity's charge states, levels and formation energy", "of": {"defect": "Mo on Y's site"}, "series": ["Guests on Y's site in YOF (R-3m)", "Mo on Y's site in different crystals"], "results": {"r²SCAN": {"method": {"name": "r²SCAN supercell at one k-point, searched from several starting structures in PBEsol, corrected for its size, and set against HSE06's band edges, with the energies of the states that are stable or nearly so from a larger supercell of 132 atoms", "program": "VASP 6.6.1 for the supercells and the alignment of the band edges, and our DFT code for the host's permittivities, gap in HSE06 and competing phases, with our own scripts for the search, the relaxations and the size correction", "known_error": "As it's run here, against 33 measured levels of 4d and 5d metals on a site (21 in Si or Ge), this method was 0.18 eV off on average, or 14% of the gap (35% at worst), and mostly too high, where guessing mid-gap is 26% off. Any that it didn't find in the gap (5) count as at its edge. That passed our mark. The tests of the method as it's run here weren't blind: the calculation, and our rules for which values count, were refined after results on those cases had been seen, though nothing was fitted to them. Formation energies were checked only for 8 interstitial 3d metals in Si, and were 0.43 eV (16%) from measured ones on average, and mostly too low.", "formation_energies": "They are VASP's, all lowered by 0.09 eV, which is our DFT code's difference from it on single points at a charge of +1, each with its own elements. That is because VASP's PAW files here are lighter."}, "values": {"host_band_gap_in_HSE06_eV": 6.64, "stable_charges": [3, 2, 1, 0, -1, -2, -3], "transition_levels": [{"charges": "+3/+2", "above_valence_band_eV": 2.04, "below_conduction_band_eV": 4.59}, {"charges": "+2/+1", "above_valence_band_eV": 2.68, "below_conduction_band_eV": 3.96}, {"charges": "+1/0", "above_valence_band_eV": 4.44, "below_conduction_band_eV": 2.2}, {"charges": "0/-1", "above_valence_band_eV": 4.93, "below_conduction_band_eV": 1.71}, {"charges": "-1/-2", "above_valence_band_eV": 5.41, "below_conduction_band_eV": 1.23}, {"charges": "-2/-3", "above_valence_band_eV": 6.61, "below_conduction_band_eV": 0.03}], "formation_energy_with_fermi_level_at_valence_band_top_eV": {"+3": -6.6, "+2": -4.56, "+1": -1.88, "0": 2.57, "-1": 7.5, "-2": 12.91, "-3": 19.52, "-4": 26.25, "-5": 33.02}, "formation_energy_with_fermi_level_in_mid_gap_eV": 1.44, "growth_for_these_energies": {"favours_the_defect": "most", "chemical_potentials_from_elements_at_0_K_eV": {"Mo": -0.47, "Y": -5.5}, "in_equilibrium_with": ["solid Y₄Mo₄O₁₁ from the Materials Project", "solid Y₅Mo₂O₁₂ from the Materials Project", "solid Y₃O₂F₅ (structure by analogy)"]}, "unpaired_electrons": {"+3": 0, "+2": 1, "+1": 2, "0": 3, "-1": 4, "-2": 3, "-3": 2}, "capture_of_a_carrier": {"charge_before": 2, "captures": "electron", "zero_phonon_line_eV": 3.96, "relaxation_energy_eV": 1.33, "mean_phonon_energy_meV": 75, "huang_rhys_factor": 17.9, "classical_barrier_to_nonradiative_capture_eV": 1.29, "emission_peak_if_radiative_eV": 2.62, "emission_width_at_300_K_eV": 0.79}}, "bader_charges": {"method": "Bader's partition of r²SCAN's density in our DFT code, on VASP's structures and spins, in units of e. They are usually much smaller than formal charges.", "by_the_cell's_charge": {"+3": {"guest": 2.88, "atom_that_it_replaces": 2.29, "nearest_neighbours": [{"element": "O", "count": 4, "mean_charge": -1.14, "in_the_perfect_crystal": -1.44}, {"element": "F", "count": 1, "mean_charge": -0.75, "in_the_perfect_crystal": -0.85}]}, "+2": {"guest": 2.59, "atom_that_it_replaces": 2.29, "nearest_neighbours": [{"element": "O", "count": 4, "mean_charge": -1.23, "in_the_perfect_crystal": -1.44}, {"element": "F", "count": 1, "mean_charge": -0.8, "in_the_perfect_crystal": -0.85}]}, "+1": {"guest": 2.25, "atom_that_it_replaces": 2.29, "nearest_neighbours": [{"element": "O", "count": 4, "mean_charge": -1.3, "in_the_perfect_crystal": -1.44}, {"element": "F", "count": 1, "mean_charge": -0.83, "in_the_perfect_crystal": -0.85}]}, "0": {"guest": 1.92, "atom_that_it_replaces": 2.29, "nearest_neighbours": [{"element": "O", "count": 4, "mean_charge": -1.37, "in_the_perfect_crystal": -1.44}, {"element": "F", "count": 2, "mean_charge": -0.84, "in_the_perfect_crystal": -0.85}]}, "−1": {"guest": 1.39, "atom_that_it_replaces": 2.29, "nearest_neighbours": [{"element": "O", "count": 3, "mean_charge": -1.4, "in_the_perfect_crystal": -1.44}, {"element": "F", "count": 1, "mean_charge": -0.83, "in_the_perfect_crystal": -0.85}]}, "−2": {"guest": 0.93, "atom_that_it_replaces": 2.29, "nearest_neighbours": [{"element": "O", "count": 3, "mean_charge": -1.4, "in_the_perfect_crystal": -1.44}, {"element": "F", "count": 1, "mean_charge": -0.83, "in_the_perfect_crystal": -0.85}]}, "−3": {"guest": 0.58, "atom_that_it_replaces": 2.29, "nearest_neighbours": [{"element": "O", "count": 3, "mean_charge": -1.4, "in_the_perfect_crystal": -1.44}, {"element": "F", "count": 1, "mean_charge": -0.84, "in_the_perfect_crystal": -0.85}]}}}, "second_code": {"method": "Our DFT code repeated the stable states in r²SCAN as single points on VASP's structures and spins, with its own PAW files and its own energies of the elements. It then searched each for a lower electronic state, with the spin free and the atoms held. The structures, the band edges, any change in a larger supercell and any hydrogen-like estimate are taken from the first calculation, so those aren't checked.", "levels_above_valence_band": {"(+3/+2)": {"VASP_eV": 2.04, "dft_eV": 2.06, "difference_as_percent_of_the_gap": 0.3}, "(+2/+1)": {"VASP_eV": 2.68, "dft_eV": 2.71, "difference_as_percent_of_the_gap": 0.4}, "(+1/0)": {"VASP_eV": 4.44, "dft_eV": 4.45, "difference_as_percent_of_the_gap": 0.2}, "(0/−1)": {"VASP_eV": 4.93, "dft_eV": 4.91, "difference_as_percent_of_the_gap": -0.4}, "(−1/−2)": {"VASP_eV": 5.41, "dft_eV": 5.39, "difference_as_percent_of_the_gap": -0.2}, "(−2/−3)": {"VASP_eV": 6.61, "dft_eV": 6.58, "difference_as_percent_of_the_gap": -0.5}}, "formation_energy_from_the_elements_in_mid_gap": {"VASP_eV": 6.56, "dft_eV": 6.48, "difference_as_percent": -1.3}, "search_by_charge": {"+3": "It found no state more than 0.05 eV lower.", "+2": "It found no state more than 0.05 eV lower.", "+1": "It found no state more than 0.05 eV lower.", "0": "It found no state more than 0.05 eV lower.", "−1": "It found no state more than 0.05 eV lower.", "−2": "It found no state more than 0.05 eV lower.", "−3": "It found no state more than 0.05 eV lower."}}, "g0w0": {"method": "Our DFT code ran G₀W₀ from r²SCAN, without spin–orbit coupling, on the host's own cell, with a k-mesh of 8×8×4, and on the defect's closed shells, with the supercell's 66 sites and one k-point. A closed shell's quasiparticle gives the level with the atoms held, and our own code corrects that for the cell's size, taking its charge as a point. VASP's energy of the relaxation that follows is added where an electron leaves, and subtracted where one arrives. A level that takes several electrons at once is the mean of its steps. These levels weren't converged in the cell's size or checked against measurements, and a d or f level can depend strongly on the functional from which G₀W₀ starts.", "host's_gap_eV": 7.62, "levels": {"(+3/+2)": {"r²SCAN's_level_as_percent_of_HSE06's_gap": 31, "G₀W₀'s_level_above_its_valence_band_eV": 2.21, "as_percent_of_its_gap": 29, "steps": [{"from_charge": 3, "to_charge": 2, "G₀W₀'s_level_with_the_atoms_held_eV": 3.56, "r²SCAN's_relaxation_energy_eV": 1.23, "change_in_a_larger_supercell_eV": -0.12}]}}}}, "HSE06": {"method": {"name": "HSE06 supercell at one k-point, with the atoms relaxed from where r²SCAN left them after a search in PBEsol, and also from where the other hybrid did, and corrected for its size, with r²SCAN's changes of energy in a larger supercell of 132 atoms", "program": "Our DFT code, after the semilocal runs in VASP 6.6.1, with our own scripts for the search, the relaxations and the size correction", "known_error": "As it's run here, against 33 measured levels of 4d and 5d metals on a site (21 in Si or Ge), this method was 0.12 eV off on average, or 10% of the gap (32% at worst), and mostly too high, where guessing mid-gap is 26% off. Any that it didn't find in the gap (6) count as at its edge. That passed our mark. The tests of the method as it's run here weren't blind: the calculation, and our rules for which values count, were refined after results on those cases had been seen, though nothing was fitted to them."}, "values": {"host_band_gap_eV": 6.64, "stable_charges": [3, 2, 1, 0, -1, -2, -3], "transition_levels": [{"charges": "+3/+2", "above_valence_band_eV": 1.96, "below_conduction_band_eV": 4.68}, {"charges": "+2/+1", "above_valence_band_eV": 2.66, "below_conduction_band_eV": 3.98}, {"charges": "+1/0", "above_valence_band_eV": 4.4, "below_conduction_band_eV": 2.24}, {"charges": "0/-1", "above_valence_band_eV": 4.83, "below_conduction_band_eV": 1.81}, {"charges": "-1/-2", "above_valence_band_eV": 5.46, "below_conduction_band_eV": 1.18}, {"charges": "-2/-3", "above_valence_band_eV": 6.61, "below_conduction_band_eV": 0.03}], "capture_of_a_carrier": {"charge_before": 2, "captures": "electron", "zero_phonon_line_eV": 3.98, "relaxation_energy_eV": 1.4, "mean_phonon_energy_meV": 80, "huang_rhys_factor": 17.4, "classical_barrier_to_nonradiative_capture_eV": 1.19, "emission_peak_if_radiative_eV": 2.58, "emission_width_at_300_K_eV": 0.83}}}, "DD-RSH-CAM": {"method": {"name": "DD-RSH-CAM supercell at one k-point, with the atoms relaxed from where r²SCAN left them after a search in PBEsol, and corrected for its size, with r²SCAN's changes of energy in a larger supercell of 132 atoms", "program": "Our DFT code, after the semilocal runs in VASP 6.6.1, with our own scripts for the search, the relaxations and the size correction", "known_error": "As it's run here, against 31 measured levels of 4d and 5d metals on a site (21 in Si or Ge), this method was 0.17 eV off on average, or 13% of the gap (32% at worst), and mostly too high, where guessing mid-gap is 25% off. Any that it didn't find in the gap (6) count as at its edge. That passed our mark. It gave no value for 2 more. The tests of the method as it's run here weren't blind: the calculation, and our rules for which values count, were refined after results on those cases had been seen, though nothing was fitted to them."}, "values": {"host_band_gap_eV": 8.52, "stable_charges": [3, 2, 1, 0, -1, -2, -3, -4, -5], "transition_levels": [{"charges": "+3/+2", "above_valence_band_eV": 2.89, "below_conduction_band_eV": 5.63}, {"charges": "+2/+1", "above_valence_band_eV": 3.63, "below_conduction_band_eV": 4.9}, {"charges": "+1/0", "above_valence_band_eV": 5.4, "below_conduction_band_eV": 3.12}, {"charges": "0/-1", "above_valence_band_eV": 5.86, "below_conduction_band_eV": 2.66}, {"charges": "-1/-2", "above_valence_band_eV": 6.88, "below_conduction_band_eV": 1.64}, {"charges": "-2/-3", "above_valence_band_eV": 8.11, "below_conduction_band_eV": 0.42}, {"charges": "-3/-4", "above_valence_band_eV": 8.18, "below_conduction_band_eV": 0.35}, {"charges": "-4/-5", "above_valence_band_eV": 8.39, "below_conduction_band_eV": 0.14}]}}}, "formation_energy_from_the_elements_in_mid_gap": {"about": "The guest comes from its element at 0 K, and any atom that it replaces returns to its own, so no compound limits their chemical potentials. The Fermi level is in the middle of HSE06's gap, and each method has its own lowest charge there. The elements have r²SCAN's structures and magnetic orders in each method, but for weak moments and moves worth under 0.05 eV, and any change that r²SCAN found in a larger supercell is added in each. Unless it's noted otherwise, the r²SCAN and rev-vdW-DF2 values are VASP's, shifted by our DFT code's difference from it on single points in r²SCAN. The HSE06 value comes from the same code and supercells as its levels, with no dispersion forces. The rev-vdW-DF2 value comes from single points in VASP on r²SCAN's structures and spins, at each charge within 0.5 eV of the lowest in r²SCAN. HSE06's and rev-vdW-DF2's formation energies haven't been checked against measurements. HSE06's value rests on elemental Mo and Y, and a hybrid is poorly suited to a metal with partly filled d bands.", "r²SCAN": {"program": "VASP, shifted towards our DFT code", "charge": 1, "energy_eV": 6.48}, "HSE06": {"program": "our DFT code", "charge": 1, "energy_eV": 6.32, "by_charge_with_fermi_level_at_valence_band_top_eV": {"+3": -1.62, "+2": 0.34, "+1": 3.0, "0": 7.41, "−1": 12.23, "−2": 17.7, "−3": 24.3}}, "rev-vdW-DF2": {"program": "VASP, shifted towards our DFT code", "charge": 1, "energy_eV": 6.79}, "agreement": {"on_the_sign": "they agree", "spread_eV": 0.47, "spread_as_percent_of_the_mean_size": 7}}, "explaining_quantities": {"about": "These are for the first supercell, and the charges that came out stable, except those whose energy is only an estimate. Each functional relaxes from the last one's structure, and stops once it's predicted to gain under 8 meV more (16 in r²SCAN, after its first step), so distances may be a few hundredths of an Å off its own minimum, or still the last one's. One k-point can split bonds that should be equal, by as much as 6% for a soft centre in a narrow gap, and so a splitting of that size doesn't show a real distortion. A guest's move off its site may be false too. Orbitals are Kohn–Sham ones at the supercell's one k-point, which misses the band edges, and count from that functional's own valence-band top with no correction for the cell's charge, so they aren't transition levels. The nearest atoms needn't all be bonded.", "host_band_edges_on_r²SCAN's_structure_with_the_mean_potentials_aligned": {"r²SCAN": {"valence_band_top_eV": 0.0, "conduction_band_bottom_eV": 5.5}, "HSE06": {"valence_band_top_eV": -0.74, "conduction_band_bottom_eV": 5.89}}, "host_static_permittivity_in_r²SCAN_principal_values": [11.8, 12.6, 12.6], "r²SCAN": {"moments_and_shares": "within VASP's atomic spheres", "nearest_atoms_of_the_replaced_atom_Å": {"O": [2.26, 2.26, 2.26, 2.27], "F": [2.42, 2.43, 2.43, 2.43]}, "by_charge": {"+3": {"nearest_atoms_Å": {"O": [1.79, 1.79, 1.79, 1.94], "F": [2.03, 2.87, 2.87, 2.91]}, "guest_off_its_site_Å": 0.27, "largest_move_of_a_host_atom_Å": 0.66, "the_cell's_moment_μB": 0, "highest_filled_orbital": {"eV": -0.04, "percent_on_the_guest": 0}, "lowest_empty_orbital": {"eV": 2.28, "percent_on_the_guest": 72}}, "+2": {"nearest_atoms_Å": {"O": [1.83, 1.83, 1.91, 2.02], "F": [2.13, 2.75, 2.87, 2.9]}, "guest_off_its_site_Å": 0.23, "largest_move_of_a_host_atom_Å": 0.52, "the_cell's_moment_μB": 1, "moment_on_the_guest_μB": 0.83, "highest_filled_orbital": {"eV": 1.93, "percent_on_the_guest": 72}, "lowest_empty_orbital": {"eV": 2.75, "percent_on_the_guest": 74}}, "+1": {"no_atom_moved_in_this_functional": true, "nearest_atoms_Å": {"O": [1.95, 1.95, 1.95, 2.08], "F": [2.33, 2.74, 2.75, 2.77]}, "guest_off_its_site_Å": 0.2, "largest_move_of_a_host_atom_Å": 0.29, "the_cell's_moment_μB": 2, "moment_on_the_guest_μB": 1.7, "highest_filled_orbital": {"eV": 2.31, "percent_on_the_guest": 75}, "lowest_empty_orbital": {"eV": 4.58, "percent_on_the_guest": 66}}, "0": {"nearest_atoms_Å": {"O": [2.09, 2.13, 2.14, 2.15], "F": [2.29, 2.36, 2.87, 2.88]}, "guest_off_its_site_Å": 0.2, "largest_move_of_a_host_atom_Å": 0.32, "the_cell's_moment_μB": 3, "moment_on_the_guest_μB": 2.54, "highest_filled_orbital": {"eV": 3.36, "percent_on_the_guest": 75}, "lowest_empty_orbital": {"eV": 4.88, "percent_on_the_guest": 68}}, "-1": {"nearest_atoms_Å": {"O": [2.07, 2.1, 2.1, 2.94], "F": [2.19, 3.02, 3.12, 3.13]}, "guest_off_its_site_Å": 0.74, "largest_move_of_a_host_atom_Å": 0.19, "the_cell's_moment_μB": 4, "moment_on_the_guest_μB": 3.17, "highest_filled_orbital": {"eV": 3.11, "percent_on_the_guest": 78}, "lowest_empty_orbital": {"eV": 4.79, "percent_on_the_guest": 55}}, "-2": {"nearest_atoms_Å": {"O": [2.07, 2.09, 2.09], "F": [2.16, 3.15], "Y": [3.03, 3.03, 3.17]}, "guest_off_its_site_Å": 0.93, "largest_move_of_a_host_atom_Å": 0.22, "the_cell's_moment_μB": 3, "moment_on_the_guest_μB": 2.54, "highest_filled_orbital": {"eV": 3.79, "percent_on_the_guest": 58}, "lowest_empty_orbital": {"eV": 5.63, "percent_on_the_guest": 48}}, "-3": {"nearest_atoms_Å": {"O": [2.08, 2.13, 2.14], "F": [2.2], "Y": [2.82, 2.87, 3.11, 3.11]}, "guest_off_its_site_Å": 1.06, "largest_move_of_a_host_atom_Å": 0.23, "the_cell's_moment_μB": 2, "moment_on_the_guest_μB": 1.72, "highest_filled_orbital": {"eV": 4.73, "percent_on_the_guest": 64}, "lowest_empty_orbital": {"eV": 5.58, "percent_on_the_guest": 58}}}}, "HSE06": {"moments_and_shares": "Hirshfeld's and Voronoi's, in our DFT code", "nearest_atoms_of_the_replaced_atom_Å": {"O": [2.26, 2.26, 2.26, 2.26], "F": [2.43, 2.43, 2.43, 2.43]}, "by_charge": {"+3": {"nearest_atoms_Å": {"O": [1.77, 1.77, 1.77, 1.92], "F": [2.03, 2.87, 2.88, 2.92]}, "guest_off_its_site_Å": 0.27, "largest_move_of_a_host_atom_Å": 0.68, "the_cell's_moment_μB": 0, "highest_filled_orbital": {"eV": -0.06, "percent_on_the_guest": 0}, "lowest_empty_orbital": {"eV": 3.67, "percent_on_the_guest": 60}}, "+2": {"nearest_atoms_Å": {"O": [1.81, 1.81, 1.9, 2.0], "F": [2.14, 2.77, 2.88, 2.91]}, "guest_off_its_site_Å": 0.24, "largest_move_of_a_host_atom_Å": 0.54, "the_cell's_moment_μB": 1, "moment_on_the_guest_μB": 0.8, "highest_filled_orbital": {"eV": 1.83, "percent_on_the_guest": 60}, "lowest_empty_orbital": {"eV": 4.18, "percent_on_the_guest": 63}}, "+1": {"nearest_atoms_Å": {"O": [1.94, 1.94, 1.94, 2.06], "F": [2.33, 2.74, 2.75, 2.77]}, "guest_off_its_site_Å": 0.2, "largest_move_of_a_host_atom_Å": 0.3, "the_cell's_moment_μB": 2, "moment_on_the_guest_μB": 1.64, "highest_filled_orbital": {"eV": 2.21, "percent_on_the_guest": 64}, "lowest_empty_orbital": {"eV": 5.92, "percent_on_the_guest": 49}}, "0": {"nearest_atoms_Å": {"O": [2.07, 2.12, 2.14, 2.15], "F": [2.29, 2.37, 2.87, 2.88]}, "guest_off_its_site_Å": 0.2, "largest_move_of_a_host_atom_Å": 0.32, "the_cell's_moment_μB": 3, "moment_on_the_guest_μB": 2.48, "highest_filled_orbital": {"eV": 3.3, "percent_on_the_guest": 64}, "lowest_empty_orbital": {"eV": 6.14, "percent_on_the_guest": 48}}, "-1": {"no_atom_moved_in_this_functional": true, "nearest_atoms_Å": {"O": [2.05, 2.1, 2.1, 2.94], "F": [2.19, 3.03, 3.12, 3.13]}, "guest_off_its_site_Å": 0.74, "largest_move_of_a_host_atom_Å": 0.19, "the_cell's_moment_μB": 4, "moment_on_the_guest_μB": 3.17, "highest_filled_orbital": {"eV": 3.13, "percent_on_the_guest": 70}, "lowest_empty_orbital": {"eV": 6.01, "percent_on_the_guest": 40}}, "-2": {"nearest_atoms_Å": {"O": [2.06, 2.08, 2.08], "F": [2.16], "Y": [3.02, 3.02, 3.15, 3.16]}, "guest_off_its_site_Å": 0.93, "largest_move_of_a_host_atom_Å": 0.22, "the_cell's_moment_μB": 3, "moment_on_the_guest_μB": 2.52, "highest_filled_orbital": {"eV": 4.25, "percent_on_the_guest": 48}, "lowest_empty_orbital": {"eV": 6.8, "percent_on_the_guest": 29}}, "-3": {"nearest_atoms_Å": {"O": [2.09, 2.12, 2.13], "F": [2.2], "Y": [2.82, 2.86, 3.1, 3.11]}, "guest_off_its_site_Å": 1.04, "largest_move_of_a_host_atom_Å": 0.23, "the_cell's_moment_μB": 2, "moment_on_the_guest_μB": 1.7, "highest_filled_orbital": {"eV": 4.99, "percent_on_the_guest": 58}, "lowest_empty_orbital": {"eV": 6.78, "percent_on_the_guest": 29}}}}, "DD-RSH-CAM": {"moments_and_shares": "Hirshfeld's and Voronoi's, in our DFT code", "nearest_atoms_of_the_replaced_atom_Å": {"O": [2.26, 2.26, 2.26, 2.26], "F": [2.43, 2.43, 2.43, 2.43]}, "by_charge": {"+3": {"nearest_atoms_Å": {"O": [1.76, 1.76, 1.76, 1.91], "F": [2.01, 2.91, 2.92, 2.96]}, "guest_off_its_site_Å": 0.29, "largest_move_of_a_host_atom_Å": 0.72, "the_cell's_moment_μB": 0, "highest_filled_orbital": {"eV": -0.03, "percent_on_the_guest": 0}, "lowest_empty_orbital": {"eV": 5.63, "percent_on_the_guest": 61}}, "+2": {"nearest_atoms_Å": {"O": [1.8, 1.8, 1.89, 1.99], "F": [2.11, 2.81, 2.92, 2.95]}, "guest_off_its_site_Å": 0.26, "largest_move_of_a_host_atom_Å": 0.58, "the_cell's_moment_μB": 1, "moment_on_the_guest_μB": 0.82, "highest_filled_orbital": {"eV": 1.55, "percent_on_the_guest": 58}, "lowest_empty_orbital": {"eV": 6.19, "percent_on_the_guest": 64}}, "+1": {"nearest_atoms_Å": {"O": [1.92, 1.92, 1.92, 2.05], "F": [2.33, 2.75, 2.76, 2.78]}, "guest_off_its_site_Å": 0.21, "largest_move_of_a_host_atom_Å": 0.32, "the_cell's_moment_μB": 2, "moment_on_the_guest_μB": 1.68, "highest_filled_orbital": {"eV": 2.02, "percent_on_the_guest": 62}, "lowest_empty_orbital": {"eV": 7.99, "percent_on_the_guest": 44}}, "0": {"nearest_atoms_Å": {"O": [2.06, 2.12, 2.14, 2.15], "F": [2.29, 2.37, 2.87, 2.89]}, "guest_off_its_site_Å": 0.2, "largest_move_of_a_host_atom_Å": 0.32, "the_cell's_moment_μB": 3, "moment_on_the_guest_μB": 2.53, "highest_filled_orbital": {"eV": 3.14, "percent_on_the_guest": 63}, "lowest_empty_orbital": {"eV": 8.19, "percent_on_the_guest": 39}}, "-1": {"nearest_atoms_Å": {"O": [2.06, 2.1, 2.1, 2.98], "F": [2.18, 3.04, 3.13, 3.14]}, "guest_off_its_site_Å": 0.73, "largest_move_of_a_host_atom_Å": 0.21, "the_cell's_moment_μB": 4, "moment_on_the_guest_μB": 3.27, "highest_filled_orbital": {"eV": 3.1, "percent_on_the_guest": 71}, "lowest_empty_orbital": {"eV": 8.04, "percent_on_the_guest": 35}}, "-2": {"nearest_atoms_Å": {"O": [2.07, 2.09, 2.09], "F": [2.15], "Y": [3.03, 3.04, 3.15, 3.16]}, "guest_off_its_site_Å": 0.94, "largest_move_of_a_host_atom_Å": 0.26, "the_cell's_moment_μB": 3, "moment_on_the_guest_μB": 2.65, "highest_filled_orbital": {"eV": 5.01, "percent_on_the_guest": 46}, "lowest_empty_orbital": {"eV": 8.71, "percent_on_the_guest": 4}}, "-3": {"nearest_atoms_Å": {"O": [2.1, 2.14, 2.16], "F": [2.2], "Y": [2.81, 2.87, 3.1, 3.1]}, "guest_off_its_site_Å": 1.05, "largest_move_of_a_host_atom_Å": 0.27, "the_cell's_moment_μB": 2, "moment_on_the_guest_μB": 1.8, "highest_filled_orbital": {"eV": 5.55, "percent_on_the_guest": 61}, "lowest_empty_orbital": {"eV": 8.75, "percent_on_the_guest": 5}}, "-4": {"nearest_atoms_Å": {"O": [2.13, 2.15, 2.2], "F": [2.31], "Y": [2.66, 3.02, 3.18, 3.2]}, "guest_off_its_site_Å": 0.99, "largest_move_of_a_host_atom_Å": 0.4, "the_cell's_moment_μB": 1, "moment_on_the_guest_μB": 1.6, "highest_filled_orbital": {"eV": 5.76, "percent_on_the_guest": 14}, "lowest_empty_orbital": {"eV": 8.66, "percent_on_the_guest": 8}}, "-5": {"nearest_atoms_Å": {"O": [2.11, 2.14, 2.92], "F": [2.79, 3.1], "Y": [2.92, 2.98, 3.18]}, "guest_off_its_site_Å": 0.66, "largest_move_of_a_host_atom_Å": 1.43, "the_cell's_moment_μB": 2, "moment_on_the_guest_μB": 2.82, "highest_filled_orbital": {"eV": 5.45, "percent_on_the_guest": 19}, "lowest_empty_orbital": {"eV": 8.58, "percent_on_the_guest": 15}}}}}, "structure": {"host": {"relaxed_in": "r²SCAN", "relaxed_by": "our DFT code", "cell": {"a": 3.796, "c": 18.899}, "sites": [["Y", "6c", 0, 0, 0.2415], ["O", "6c", 0, 0, 0.1213], ["F", "6c", 0, 0, 0.3695]], "starting_structure": "a measured one from the Crystallography Open Database"}, "defect_in_r²SCAN": {"supercell_vectors_Å": [[7.592, -6.575, 0.0], [-7.592, -2.192, 6.3], [-1.898, -7.671, -6.3]], "the_16_nearest_atoms_from_the_guest_by_charge_Å": {"+3": [["O", 0.01, -1.78, -0.12], ["O", 1.56, 0.87, -0.1], ["O", -1.55, 0.89, -0.06], ["O", -0.03, 0.04, -1.93], ["F", 0.02, 0.01, 2.03], ["F", 0.04, 2.5, 1.39], ["F", -2.15, -1.28, 1.42], ["F", 2.18, -1.29, 1.44], ["Y", 0.01, -2.23, -2.67], ["Y", 1.92, 1.11, -2.69], ["Y", -1.96, 1.12, -2.73], ["Y", -1.82, 3.37, 0.3], ["Y", -3.84, -0.09, 0.31], ["Y", 1.88, 3.37, 0.29], ["Y", 3.87, -0.06, 0.33], ["Y", -2.02, -3.34, 0.34]], "+2": [["O", 1.63, 0.81, -0.15], ["O", -1.62, 0.84, -0.13], ["O", 0.01, -1.9, -0.26], ["O", -0.02, 0.01, -2.02], ["F", 0.01, -0.03, 2.13], ["F", 0.03, 2.42, 1.32], ["F", -2.14, -1.32, 1.38], ["F", 2.16, -1.32, 1.4], ["Y", 0.01, -2.24, -2.64], ["Y", 1.91, 1.06, -2.7], ["Y", -1.93, 1.06, -2.72], ["Y", -1.84, 3.3, 0.26], ["Y", 1.88, 3.32, 0.27], ["Y", -3.83, -0.11, 0.27], ["Y", 3.85, -0.09, 0.28], ["Y", -1.96, -3.34, 0.26]], "+1": [["O", 0.0, -1.93, -0.29], ["O", 1.68, 0.95, -0.28], ["O", -1.67, 0.96, -0.26], ["O", -0.01, 0.02, -2.08], ["F", 0.0, 0.02, 2.33], ["F", 0.01, 2.41, 1.31], ["F", -2.08, -1.23, 1.32], ["F", 2.1, -1.22, 1.34], ["Y", 0.0, -2.19, -2.66], ["Y", 1.9, 1.1, -2.67], ["Y", -1.91, 1.09, -2.68], ["Y", -1.85, 3.31, 0.22], ["Y", -3.8, -0.04, 0.23], ["Y", 1.87, 3.31, 0.23], ["Y", 3.82, -0.03, 0.22], ["Y", 1.95, -3.28, 0.24]], "0": [["O", 0.0, -0.04, -2.08], ["O", -0.01, -2.09, -0.37], ["O", -1.93, 0.87, -0.35], ["O", 1.94, 0.86, -0.37], ["F", 0.01, 2.02, 1.07], ["F", 0.0, -0.16, 2.35], ["F", 2.14, -1.38, 1.31], ["F", -2.16, -1.38, 1.32], ["Y", -1.93, 0.96, -2.68], ["Y", 1.93, 0.97, -2.68], ["Y", 0.0, -2.28, -2.66], ["Y", -1.9, 3.13, 0.15], ["Y", 1.91, 3.14, 0.17], ["Y", 3.82, -0.16, 0.16], ["Y", -3.83, -0.16, 0.17], ["Y", 1.89, -3.37, 0.17]], "-1": [["O", -0.52, 0.31, -1.98], ["O", -0.57, -2.01, -0.18], ["O", 1.46, 1.5, -0.17], ["F", 1.35, -0.79, 1.53], ["O", -2.54, 1.46, -0.2], ["F", -0.54, 0.33, 2.95], ["F", -2.58, -0.88, 1.51], ["F", -0.52, 2.68, 1.53], ["Y", -0.54, -1.93, -2.46], ["Y", 1.41, 1.44, -2.47], ["Y", 3.31, 0.32, 0.38], ["Y", 1.39, -3.02, 0.4], ["Y", -2.44, 1.41, -2.39], ["O", 3.28, -1.88, -0.14], ["O", 1.39, -3.0, -1.87], ["O", 3.29, 0.32, -1.9]], "-2": [["O", -0.72, 0.42, -1.89], ["O", -0.74, -1.95, -0.07], ["O", 1.32, 1.62, -0.06], ["F", 1.22, -0.72, 1.63], ["Y", -0.63, -1.82, -2.34], ["Y", 1.26, 1.46, -2.34], ["F", -0.67, 0.42, 3.05], ["Y", 3.12, 0.36, 0.43], ["Y", 1.26, -2.89, 0.45], ["O", -2.76, 1.58, -0.13], ["F", -2.75, -0.8, 1.6], ["F", -0.67, 2.78, 1.63], ["O", 3.2, -1.84, -0.05], ["O", 1.27, -2.98, -1.82], ["F", 1.25, -0.73, -3.44], ["O", 3.22, 0.42, -1.85]], "-3": [["O", 0.04, -0.95, -1.85], ["O", -2.1, 0.26, 0.16], ["O", 2.12, 0.25, 0.13], ["F", 0.01, 1.34, 1.75], ["Y", -1.83, 0.28, -2.13], ["Y", 1.89, 0.3, -2.14], ["Y", -1.87, 2.42, 0.57], ["Y", 1.87, 2.42, 0.59], ["O", 0.01, -3.25, -0.01], ["F", 0.01, -0.86, 3.2], ["F", -2.07, -2.06, 1.75], ["F", 2.09, -2.05, 1.75], ["F", 0.04, 1.37, -3.31], ["O", -1.95, 2.5, -1.69], ["O", 1.99, 2.53, -1.66], ["O", 0.0, 3.62, 0.12]]}}}, "notes": {"on all the methods": ["Charges from +3 to −5 were calculated, in a supercell of 66 atoms whose images lie 10.0 Å apart. There, at one mean-value k-point, away from Γ, VASP relaxed 143 defect structures with PBEsol, and then, with r²SCAN, the best at each charge that the defect held. A relaxation stops, often at its first step in the second functional, once it is predicted to gain under 4 meV more in the first or 8 meV in the second (16 after its first step), and that gain is counted. One that runs out of steps may have up to 50 meV left. The size correction (after Kumagai and Oba) uses a static permittivity of 11.8 to 12.6 by axis. Of the structures in PBEsol, 60 began from random distortions, at charges of +3, +2, +1, 0, −1, −2, −3, −4 and −5. Where PBEsol left other forms near the best there, the lowest few were relaxed in r²SCAN too. Last, 18 in PBEsol began from the best structure of a nearby charge. That stage, with its finds carried to nearby charges, lowered the first supercell's own state by 0.11 eV at −4. Since the first supercell's size can decide between close structures, two more of them, at charges of 0 and −3, were relaxed in r²SCAN in a larger one too. No clearly lower state came of that.", "Only the nearest neighbours are listed, so longer bonds may be left out.", "Every value leaves out spin–orbit coupling, which in r²SCAN hardly changes the host's gap.", "The host was relaxed with its symmetry kept. On a coarser k-mesh that both codes took, VASP's gap with the supercell's PAW files differs from our DFT code's in HSE06 by −0.002 eV (+0.0%), and in DD-RSH-CAM by +0.013 eV (+0.2%).", "DD-RSH-CAM's share of exact exchange comes from the electronic permittivity in r²SCAN, and wasn't made self-consistent. Fitted to the screening in the random-phase approximation on r²SCAN's bands, its inverse range is 1.47 Å⁻¹.", "The search can still miss a lower structure. In 91 settled defects of a random sample, twelve further random starting structures at each charge that they held lowered the least energy at some Fermi level by over 0.1 eV in 11, in r²SCAN's first supercell. The median of those falls was 0.4 eV (17% of the gap), and the largest 1.9 eV. Counting unstable charges too, 27 of 424 states fell by over 0.1 eV. This record's values include no such further random structures.", "At a charge of −4, the stage with random starts replaced the search's earlier state, for a gain of under 0.5 eV. That earlier state didn't go on to any larger supercell or hybrid, where it could be the lower. ", "To scale any error here, 0.1 eV is 1.5% of this crystal's gap in HSE06. The tests and other runs of ours that the methods' notes cite mostly used earlier builds of the programs."], "on r²SCAN": ["Aligned by the mean electrostatic potential, HSE06's valence-band top lies 0.74 eV below r²SCAN's, and its conduction-band bottom 0.39 eV above r²SCAN's, whose gap is 5.50 eV with the supercell's settings. Unless it is said below, a deep level stays put while those edges move, so its depth changes by that edge's shift.", "With r²SCAN, VASP also relaxed the states that are stable or nearly so in a larger supercell, of 132 atoms whose images lie 12.8 Å apart, and corrected them likewise. That changed their energies by +0.30 eV at +3, +0.18 eV at +2, +0.03 eV at +1, +0.01 eV at 0, +0.01 eV at −1, +0.02 eV at −2, +0.02 eV at −3, +0.16 eV at −4 and +0.12 eV at −5. The results include those changes, while the structures and the relaxation that follows a capture are the first cell's. Any other charge takes the change of the nearest one that was repeated. Counting from the valence-band top, the first cell alone gave (+3/+2) at 2.17 eV; (+2/+1) at 2.82 eV; (+1/0) at 4.47 eV; (0/−1) at 4.93 eV; (−1/−2) at 5.40 eV; (−2/−4) at 6.60 eV. A still larger cell might move (+3/+2) and (+2/+1) by up to as much again, either way.", "At a charge of +3, it has 4 O at 1.79 to 1.94 Å and 1 F at 2.03 Å, where Y had 4 O at 2.26 Å and 4 F at 2.43 Å (of which 3 F are now 2.87 to 2.91 Å away), and lies 0.3 Å off the site. At a charge of +2, with one unpaired electron and 87% of the atoms' spin on one Mo, it has 4 O at 1.83 to 2.02 Å and 1 F at 2.13 Å, where Y had 4 O at 2.26 Å and 4 F at 2.43 Å (of which 3 F are now 2.75 to 2.90 Å away). At a charge of +1, with two unpaired electrons and 90% of the atoms' spin on one Mo, it has 4 O at 1.95 to 2.08 Å and 1 F at 2.33 Å, where Y had 4 O at 2.26 Å and 4 F at 2.43 Å (of which 3 F are now 2.74 to 2.77 Å away). At a charge of 0, with three unpaired electrons and 91% of the atoms' spin on one Mo, it has 4 O at 2.09 to 2.15 Å and 2 F at 2.29 to 2.36 Å, where Y had 4 O at 2.26 Å and 4 F at 2.43 Å (of which 2 F are now 2.87 Å away). At a charge of −1, with four unpaired electrons and 89% of the atoms' spin on one Mo, it has 3 O at 2.07 to 2.10 Å and 1 F at 2.19 Å, where Y had 4 O at 2.26 Å and 4 F at 2.43 Å (of which 1 O is now 2.94 Å away and 3 F are now 3.02 to 3.13 Å away), and lies 0.7 Å off the site.", "At a charge of +2 the defect can capture an electron from the conduction-band bottom, which frees 3.96 eV. The atoms then move, by 2.2 amu^½ Å in mass-weighted distance, and give 1.33 eV to phonons, so the emission peaks at 2.62 eV. Of that relaxation, 0.44 eV is the correction for the cell's size, mostly for the ions' polarisation beyond it. The motion and its forces are only those within the cell. By the forces that set off that motion, the phonons' mean energy is 75 meV, and so the Huang–Rhys factor is 18. That makes the band 0.74 eV wide at half its height in the cold, and 0.79 eV at 300 K. The two states' parabolas cross 1.3 eV up, which is the classical barrier to capture without light. Any error in HSE06's gap passes into these energies. Stiff modes rule the phonons' mean energy, so the Huang–Rhys factor is a lower bound. This isn't the light of a transition within Mo's own d or f shells, which wasn't calculated. The electron is taken from its band's edge, though by this method it first traps itself in this crystal, by perhaps 0.66 eV, which would lower the zero-phonon line by as much. In our tests of an earlier version of this method in GaN, emission peaks were 0.15 to 0.9 eV too low, or 4 to 26% of its gap.", "Where Mo has a partly filled d or f shell, its levels are less sure, since r²SCAN misplaces such a shell. That near the conduction-band bottom, and at so high a charge, (−2/−3) may not lie in the gap at all, given the error of the correction for the cell's size.", "F₂ and O₂ are taken as no richer than at 1000 K and 1 bar, and all else is at 0 K. With the Fermi level less than 2.28 eV above the valence-band top, or less than 0.19 eV below the conduction-band bottom, its energy is below zero, so it would form until it had pushed the Fermi level back.", "At a charge of −4 and −5, where it isn't stable, the last carriers may be the band's own, which only so small a cell holds near the defect. The size correction reaches 3.3 eV in the first supercell, so the energy at a charge of −4 and −5 is less sure. The level (−2/−3) lies inside r²SCAN's own conduction band, and would leave the gap if it moved with that edge to HSE06's. By this method, the last electron at a charge of −3 is bound hardly more deeply, if at all, than one that traps itself in the perfect crystal, which gains perhaps 0.66 eV with its self-interaction avoided. So it may belong or pass to the host, and that charge may not be stable. Its structure at a charge of −2 and −3 isn't described here, and may differ by bonds that are broken or made. HSE06 often makes so wide a gap too narrow, by a few tenths of an eV or, in the widest, by over 2 eV, so levels may lie further from one edge or both than is given, and one just inside the true gap may be missed. The edges' error also passes into the formation energies of charged states, and of those with a shallow or localised carrier.", "The chemical potentials rest on energies at 0 K in r²SCAN, by our DFT code, of the elements, the host and any competing phases, each relaxed within its symmetry and searched for lower magnetic states in small cells. Those phases were picked from lists of known and predicted crystals by earlier calculations and learned potentials' estimates, so one may have been missed. Unmeasured cells that seem to be only the host with a little of the guest weren't counted.", "The potentials depend on a compound of which our lists have no measured structure. If it isn't really so stable, the defect would usually cost less."], "on HSE06": ["Our DFT code then relaxed the perfect cell and eleven of the defect's structures in HSE06, on the same lattice. The perfect cell's atoms moved by up to 0.01 Å, which gained 0.02 eV, and the defect's structures were given the same moves beforehand. The valence-band top and the gap of 6.64 eV are HSE06's by our DFT code for the crystal's own cell, whose atoms were relaxed likewise, but on a k-mesh and with its symmetry kept. That hardly changed the gap.", "At each structure's end our DFT code searched for a lower electronic state, with the net spin free. The atoms were held in that search, so it can miss a state that is lower only once they have moved. For the states that count it found none more than 0.03 eV lower.", "At a charge of −5 the defect was also relaxed from the structure and spin that it has in DD-RSH-CAM, which gave no clearly lower state that it holds tightly.", "With r²SCAN, VASP also relaxed the states that are stable or nearly so in a larger supercell, of 132 atoms whose images lie 12.8 Å apart, and corrected them likewise. That changed their energies by +0.30 eV at +3, +0.18 eV at +2, +0.03 eV at +1, +0.01 eV at 0, +0.01 eV at −1, +0.02 eV at −2, +0.02 eV at −3, +0.16 eV at −4 and +0.12 eV at −5. HSE06 wasn't run in that cell, and its energies at those charges are given the same changes. A still larger cell might move a level by up to as much again, either way. Any other charge takes the change of the nearest one that was repeated.", "As the Fermi level rises through the gap, the defect's charge goes from +3 to +2, then +1, then 0, then −1, then −2, then −3. (+3/+2) lies 1.96 eV above the valence-band top and 4.68 eV below the conduction-band bottom. (+2/+1) lies 2.66 eV above the valence-band top and 3.98 eV below the conduction-band bottom. (+1/0) lies 4.40 eV above the valence-band top and 2.24 eV below the conduction-band bottom. (0/−1) lies 4.83 eV above the valence-band top and 1.81 eV below the conduction-band bottom. (−1/−2) lies 5.46 eV above the valence-band top and 1.18 eV below the conduction-band bottom. (−2/−3) lies 6.61 eV above the valence-band top and 0.03 eV below the conduction-band bottom.", "Counting from the valence-band top, the study from r²SCAN's energies, in the same gap, has (+3/+2) at 2.04 eV; (+2/+1) at 2.68 eV; (+1/0) at 4.44 eV; (0/−1) at 4.93 eV; (−1/−2) at 5.41 eV; (−2/−3) at 6.61 eV.", "At a charge of +3, it has 4 O at 1.77 to 1.92 Å and 1 F at 2.03 Å, where Y had 4 O at 2.26 Å and 4 F at 2.43 Å (of which 3 F are now 2.87 to 2.92 Å away), and lies 0.3 Å off the site. At a charge of +2, with one unpaired electron and 80% of the atoms' spin on one Mo, it has 4 O at 1.81 to 2.00 Å and 1 F at 2.14 Å, where Y had 4 O at 2.26 Å and 4 F at 2.43 Å (of which 3 F are now 2.77 to 2.91 Å away). At a charge of +1, with two unpaired electrons and 82% of the atoms' spin on one Mo, it has 4 O at 1.94 to 2.06 Å and 1 F at 2.33 Å, where Y had 4 O at 2.26 Å and 4 F at 2.43 Å (of which 3 F are now 2.74 to 2.77 Å away). At a charge of 0, with three unpaired electrons and 83% of the atoms' spin on one Mo, it has 4 O at 2.07 to 2.15 Å and 2 F at 2.29 to 2.37 Å, where Y had 4 O at 2.26 Å and 4 F at 2.43 Å (of which 2 F are now 2.87 Å away). At a charge of −1, with four unpaired electrons and 79% of the atoms' spin on one Mo, it has 3 O at 2.05 to 2.10 Å and 1 F at 2.19 Å, where Y had 4 O at 2.26 Å and 4 F at 2.43 Å (of which 1 O is now 2.94 Å away and 3 F are now 3.03 to 3.13 Å away), and lies 0.7 Å off the site.", "The defect's own relaxation in HSE06 gained 0.04 eV at +3, 0.02 eV at +2, 0.01 eV at +1, 0.00 eV at 0, 0.00 eV at −1, 0.01 eV at −2, 0.02 eV at −3, 0.05 eV at −4 and 0.03 eV at −5.", "At a charge of +2 the defect can capture an electron from the conduction-band bottom, which frees 3.98 eV. The atoms then move, by 2.4 amu^½ Å in mass-weighted distance, and give 1.40 eV to phonons, so the emission peaks at 2.58 eV. Of that relaxation, 0.44 eV is the correction for the cell's size, mostly for the ions' polarisation beyond it. The motion and its forces are only those within the cell. By the forces that set off that motion, the phonons' mean energy is 80 meV, and so the Huang–Rhys factor is 17. That makes the band 0.79 eV wide at half its height in the cold, and 0.83 eV at 300 K. The two states' parabolas cross 1.2 eV up, which is the classical barrier to capture without light. Any error in HSE06's gap passes into these energies. Stiff modes rule the phonons' mean energy, so the Huang–Rhys factor is a lower bound. This isn't the light of a transition within Mo's own d or f shells, which wasn't calculated. This hybrid's light, as it's calculated here, wasn't checked against measurement.", "Where Mo has a partly filled d or f shell, its levels are less sure, since its starting structures and spins come from semilocal functionals, and a hybrid too can misplace such a shell. That near the conduction-band bottom, and at so high a charge, (−2/−3) may not lie in the gap at all, given the error of the correction for the cell's size.", "In the study in r²SCAN, the last electron at a charge of −3 is bound hardly more deeply, if at all, than one that traps itself in the perfect crystal, which gains perhaps 0.66 eV with its self-interaction avoided. So it may belong or pass to the host, and that charge may not be stable. HSE06 often makes so wide a gap too narrow, by a few tenths of an eV or, in the widest, by over 2 eV, so levels may lie further from one edge or both than is given, and one just inside the true gap may be missed."], "on DD-RSH-CAM": ["Our DFT code then relaxed the perfect cell and ten of the defect's structures in DD-RSH-CAM, on the same lattice. The perfect cell's atoms moved by up to 0.01 Å, which gained 0.02 eV, and the defect's structures were given the same moves beforehand. The valence-band top and the gap of 8.52 eV are DD-RSH-CAM's by our DFT code for the crystal's own cell, whose atoms were relaxed likewise, but on a k-mesh and with its symmetry kept. That hardly changed the gap. DD-RSH-CAM's share of exact exchange falls from 100% at short range to 31% at long range, which is the inverse of the crystal's electronic permittivity, and is half way between at 0.3 Å.", "At each structure's end our DFT code searched for a lower electronic state, with the net spin free. The atoms were held in that search, so it can miss a state that is lower only once they have moved. For the states that count it found none more than 0.03 eV lower.", "With r²SCAN, VASP also relaxed the states that are stable or nearly so in a larger supercell, of 132 atoms whose images lie 12.8 Å apart, and corrected them likewise. That changed their energies by +0.30 eV at +3, +0.18 eV at +2, +0.03 eV at +1, +0.01 eV at 0, +0.01 eV at −1, +0.02 eV at −2, +0.02 eV at −3, +0.16 eV at −4 and +0.12 eV at −5. DD-RSH-CAM wasn't run in that cell, and its energies at those charges are given the same changes. A still larger cell might move a level by up to as much again, either way. Any other charge takes the change of the nearest one that was repeated.", "As the Fermi level rises through the gap, the defect's charge goes from +3 to +2, then +1, then 0, then −1, then −2, then −3, then −4, then −5. (+3/+2) lies 2.89 eV above the valence-band top and 5.63 eV below the conduction-band bottom. (+2/+1) lies 3.63 eV above the valence-band top and 4.90 eV below the conduction-band bottom. (+1/0) lies 5.40 eV above the valence-band top and 3.12 eV below the conduction-band bottom. (0/−1) lies 5.86 eV above the valence-band top and 2.66 eV below the conduction-band bottom. (−1/−2) lies 6.88 eV above the valence-band top and 1.64 eV below the conduction-band bottom. (−2/−3) lies 8.11 eV above the valence-band top and 0.42 eV below the conduction-band bottom. (−3/−4) lies 8.18 eV above the valence-band top and 0.35 eV below the conduction-band bottom. (−4/−5) lies 8.39 eV above the valence-band top and 0.14 eV below the conduction-band bottom.", "Counting from the valence-band top, the study from r²SCAN's energies, in HSE06's gap of 6.6 eV, has (+3/+2) at 2.04 eV; (+2/+1) at 2.68 eV; (+1/0) at 4.44 eV; (0/−1) at 4.93 eV; (−1/−2) at 5.41 eV; (−2/−3) at 6.61 eV. That puts (+3/+2) 4.59 eV, (+2/+1) 3.96 eV, (+1/0) 2.20 eV, (0/−1) 1.71 eV, (−1/−2) 1.23 eV and (−2/−3) 0.03 eV below HSE06's conduction-band bottom.", "At a charge of +3, it has 4 O at 1.76 to 1.91 Å and 1 F at 2.01 Å, where Y had 4 O at 2.26 Å and 4 F at 2.43 Å (of which 3 F are now 2.91 to 2.96 Å away), and lies 0.3 Å off the site, and one F atom has moved 0.7 Å towards the defect's site. At a charge of +2, with one unpaired electron and 82% of the atoms' spin on one Mo, it has 4 O at 1.80 to 1.99 Å and 1 F at 2.11 Å, where Y had 4 O at 2.26 Å and 4 F at 2.43 Å (of which 3 F are now 2.81 to 2.95 Å away), and lies 0.3 Å off the site. At a charge of +1, with two unpaired electrons and 84% of the atoms' spin on one Mo, it has 4 O at 1.92 to 2.05 Å and 1 F at 2.33 Å, where Y had 4 O at 2.26 Å and 4 F at 2.43 Å (of which 3 F are now 2.75 to 2.78 Å away). At a charge of 0, with three unpaired electrons and 84% of the atoms' spin on one Mo, it has 4 O at 2.06 to 2.15 Å and 2 F at 2.29 to 2.37 Å, where Y had 4 O at 2.26 Å and 4 F at 2.43 Å (of which 2 F are now 2.88 Å away). At a charge of −1, with four unpaired electrons and 82% of the atoms' spin on one Mo, it has 3 O at 2.06 to 2.10 Å and 1 F at 2.18 Å, where Y had 4 O at 2.26 Å and 4 F at 2.43 Å (of which 1 O is now 2.98 Å away and 3 F are now 3.04 to 3.14 Å away), and lies 0.7 Å off the site.", "The defect's own relaxation in DD-RSH-CAM gained 0.15 eV at +3, 0.10 eV at +2, 0.03 eV at +1, 0.01 eV at 0, 0.02 eV at −1, 0.03 eV at −2, 0.06 eV at −3, 0.18 eV at −4 and 0.24 eV at −5.", "At a charge of +2 the defect can capture an electron from the conduction-band bottom, which frees 4.90 eV. Of that relaxation, 0.45 eV is the correction for the cell's size, mostly for the ions' polarisation beyond it. The motion and its forces are only those within the cell. By the forces that set off that motion, the phonons' mean energy is 82 meV, and so the Huang–Rhys factor is 17. That makes the band 0.81 eV wide at half its height in the cold, and 0.84 eV at 300 K. The two states' parabolas cross 2.1 eV up, which is the classical barrier to capture without light. Any error in DD-RSH-CAM's gap passes into these energies. Stiff modes rule the phonons' mean energy, so the Huang–Rhys factor is a lower bound. This isn't the light of a transition within Mo's own d or f shells, which wasn't calculated. This hybrid's light, as it's calculated here, wasn't checked against measurement.", "Where Mo has a partly filled d or f shell, its levels are less sure, since its starting structures and spins come from semilocal functionals, and a hybrid too can misplace such a shell. That near the conduction-band bottom, and at so high a charge, (−4/−5) may not lie in the gap at all, given the error of the correction for the cell's size. At a charge of −5 the correction for the cell's size is 4.1 eV. It takes the charge as a point, and hasn't been tested here at so high a charge, so what rests on that state is less sure than usual.", "The charges −3 and −4 are stable by 0.11 eV at most, which is within this method's error, so they may not all be stable. In the study in r²SCAN, the last electron at a charge of −3, −4 and −5 is bound hardly more deeply, if at all, than one that traps itself in the perfect crystal, which gains perhaps 0.66 eV with its self-interaction avoided. So it may belong or pass to the host, and those charges may not be stable. In our tests on oxides of Zn, Cd or main-group metals, DD-RSH-CAM's gap was usually wider than the measured one, in nine of them by 0.7 eV on average. So this gap may be too wide, and levels may lie nearer one edge or both than is given."]}, "run_times": ["HSE06 single point, with a search for lower states, in our DFT code, 2 runs (66 atoms): 251 to 322 s each on 8 vCPUs (AMD EPYC).", "HSE06 relaxation, with a search for lower states, in our DFT code, 12 runs (66 atoms): 174 to 7,007 s each on 8 vCPUs (AMD EPYC, Intel Xeon).", "HSE06 band edges of the host in our DFT code (6 atoms): 12 s on 16 vCPUs (AMD EPYC).", "HSE06 relaxation of the host's own cell in our DFT code (6 atoms): 43 s on 8 vCPUs (AMD EPYC).", "HSE06 band edges of the host in our DFT code (6 atoms): 22 s on 8 vCPUs (AMD EPYC).", "DD-RSH-CAM single point, with a search for lower states, in our DFT code, 2 runs (66 atoms): 415 to 1,287 s each on 8 vCPUs (AMD EPYC, Intel Xeon).", "DD-RSH-CAM relaxation, with a search for lower states, in our DFT code, 12 runs (66 atoms): 368 to 5,534 s each on 8 vCPUs (AMD EPYC, Intel Xeon).", "DD-RSH-CAM band edges of the host in our DFT code (6 atoms): 27 s on 16 vCPUs (AMD EPYC).", "DD-RSH-CAM relaxation of the host's own cell in our DFT code (6 atoms): 59 s on 8 vCPUs (AMD EPYC).", "DD-RSH-CAM band edges of the host in our DFT code (6 atoms): 104 s on 8 vCPUs (Intel Xeon).", "HSE06 single point of a reference in our DFT code, 2 runs (1 to 2 atoms): 21 to 32 s each on 8 vCPUs (AMD EPYC).", "r²SCAN single point, with a search for lower states, in our DFT code, 8 runs (66 atoms): 31 to 149 s each on 8 vCPUs (AMD EPYC, Intel Xeon).", "r²SCAN single point of a reference in our DFT code, 2 runs (1 to 2 atoms): 4 to 7 s each on 8 vCPUs (AMD EPYC).", "G₀W₀ of the host in our DFT code (6 atoms): 42 s on 16 vCPUs (AMD EPYC).", "G₀W₀ of a doped supercell in our DFT code (66 atoms): 44 s on 16 vCPUs (AMD EPYC)."]}